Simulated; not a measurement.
{"series": "CH3* → CH2* + H* on Mo(321)", "what_changes": "the layer that covers the face", "about": "These values are gathered from the members' own records, and the series may have further members that aren't given here. A pair of members is compared in the methods that have both. The methods disagree on it if two put it in opposite orders, each by more than any stated margin, and it's otherwise too close to tell if one is within that margin. Signs are counted likewise. A percentage is null where the mean size is within the margin. Agreement between methods doesn't show that they're right.", "quantities": [{"quantity": "the top above the reactants, in eV", "methods_and_checks": ["Plane-wave PAW DFT. rev-vdW-DF2 made the structures and vibrations, from starts that learned potentials proposed, and r²SCAN+rVV10, optB88-vdW and RPBE are single points on those structures. optB88-vdW is close kin to rev-vdW-DF2, so their agreement shows little. RPBE has no dispersion, so it binds large fragments too weakly, to the slab and to each other. A star marks what is adsorbed. Energies are electronic, with no zero-point energy unless they say so. PET-MAD ran with D3 dispersion. A covered cell keeps its whole layer, and no barrier to getting through that is counted. Against 15 barriers of small molecules on Ru, Rh, Ir and NiAl, derived from measurements (three are those of functionals that match molecular beams, one of them RPBE), the mean absolute error was 0.41 eV (46% of the mean size) in rev-vdW-DF2, 0.50 (55%) in r²SCAN+rVV10, 0.35 (39%) in optB88-vdW and 0.16 (18%) in RPBE. On average rev-vdW-DF2 put the 7 from the gas 0.56 eV (77%) too low, the 5 splittings on the surface 0.29 eV (31%) too low and the 3 recombinations 0.28 eV (22%) too high. In rev-vdW-DF2, 29 differences between them of over 0.2 eV (0.87 on average) were 58% off, and 86% had the right sign. So rev-vdW-DF2 missed our pass mark (0.2 eV and 25%, with differences under 50% off and 85% right in sign). RPBE met it. Trends between faces are barely tested. No measured case had a halogen, a precursor or a large ligand, or was on Mo or a silicide. That check is of clean faces. Among spectators only two values were checked, water's binding among O on Ru and CO's barrier to burning among O on Rh (with 0.44 of a layer, against the measured 0.5), and the mean absolute error was 0.18 eV (20% of the mean size) in rev-vdW-DF2, 0.33 (37%) in r²SCAN+rVV10, 0.18 (21%) in optB88-vdW and 0.27 (30%) in RPBE. These are too few for a pass."], "members": [{"member": "none", "rev-vdW-DF2": 0.7, "r²SCAN+rVV10": 0.75, "optB88-vdW": 0.82, "RPBE": 0.94}, {"member": "CH3*, 8 in the cell, or 7.2 a nm²", "note": "Its own record lists doubts.", "rev-vdW-DF2": 0.44, "r²SCAN+rVV10": 0.49, "optB88-vdW": 0.5, "RPBE": 0.48}], "agreement": {"margin": 0.05, "all methods but RPBE": {"on_each_member's_sign": {"agree": 2, "disagree": 0}, "on_each_pair's_order": {"agree": 1, "disagree": 0}}, "all methods": {"on_each_member's_sign": {"agree": 2, "disagree": 0}, "on_each_pair's_order": {"agree": 1, "disagree": 0}}, "r²SCAN+rVV10 against rev-vdW-DF2": {"on_each_member's_sign": {"agree": 2, "disagree": 0}, "on_each_pair's_order": {"agree": 1, "disagree": 0}, "mean_difference": 0.05, "mean_absolute_difference_as_percent_of_the_mean_size": 8.8, "mean_absolute_difference_in_changes_between_members_as_percent_of_their_mean_size": 0.0}, "optB88-vdW against rev-vdW-DF2": {"on_each_member's_sign": {"agree": 2, "disagree": 0}, "on_each_pair's_order": {"agree": 1, "disagree": 0}, "mean_difference": 0.09, "mean_absolute_difference_as_percent_of_the_mean_size": 15.8, "mean_absolute_difference_in_changes_between_members_as_percent_of_their_mean_size": 23.1}, "RPBE against rev-vdW-DF2": {"on_each_member's_sign": {"agree": 2, "disagree": 0}, "on_each_pair's_order": {"agree": 1, "disagree": 0}, "mean_difference": 0.14, "mean_absolute_difference_as_percent_of_the_mean_size": 24.6, "mean_absolute_difference_in_changes_between_members_as_percent_of_their_mean_size": 76.9}}}]}